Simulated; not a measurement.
{"formula": "CaCeReH6", "space_group": "F-43m", "property": "electric field gradients and quadrupole couplings", "method": {"name": "r²SCAN", "program": "dft", "known_error": "In our tests on 74 crystals, none a known magnet or with a U, 83 quadrupole couplings lay typically 10% from the measured ones, but small ones can be far off, and in four salts with nearly degenerate d orbitals Fe's Mössbauer splittings were mostly 1.6 to 3 times too large."}, "notes": ["The gradients are for atoms at rest. Vzz is the tensor's principal value of largest size. A coupling is the size of eQVzz/h, for the isotope's tabulated quadrupole moment Q (Stone, IAEA, INDC(NDS)-0833, 2021).", "Spin–orbit coupling is left out, which can move the gradients at and beside Ce and Re. In our tests it moved some heavy elements' by next to nothing, and Bi's in Bi₂Se₃ by over half.", "The gradients are those of the magnetic state, whose order, uneven filling of the orbitals or slight distortion can give a site a gradient or an asymmetry that the structure's symmetry forbids. Where it makes a site's atoms differ, the largest is given. An NQR line leaves out the hyperfine field of that order, which would split it.", "Our tests had no ²H.", "The remaining notes are on the crystal's structure and ground state.", "r²SCAN leaves the 4f electron of trivalent Ce at the Fermi level, which can make an insulator a metal. A partly filled 4f shell has several states in r²SCAN, and a calculation can end in one that is up to 0.1 eV per atom above the lowest.", "r²SCAN can choose the wrong magnetic order, or give one to a crystal that really has none."], "caution": "The crystal's structure or ground state is in some doubt; see the notes after the results.", "structure": {"cell": {"a": 7.355}, "sites": [["Ca", "4a", 0, 0, 0], ["Ce", "4b", 0.5, 0.5, 0.5], ["Re", "4c", 0.25, 0.25, 0.25], ["H", "24g", 0.0088, 0.25, 0.25]], "relaxed_in": "r²SCAN", "starting_structure": "a calculated one, made by putting other elements into a structure from the Materials Project or the Crystallography Open Database and relaxing it with the learned potential PET-OMat"}, "values": {"sites": {"Ca": {"Vzz_1e21_V_per_m2": 0.0}, "Ce": {"Vzz_1e21_V_per_m2": 0.0}, "Re": {"Vzz_1e21_V_per_m2": 0.0}, "H": {"Vzz_1e21_V_per_m2": 0.86, "asymmetry": 0.14, "Vzz_axis": "along ⟨100⟩ (towards a neighbouring Re)", "isotope": "2H", "quadrupole_coupling_size_MHz": 0.06, "highest_NQR_line_MHz": 0.047}}}, "ground_state": {"method": "r²SCAN", "program": "dft", "energy_above_hull_meV_per_atom": 0, "magnetic_order": "ferromagnetic", "kind_of_order_is_decided_in_this_method": false}, "notes_on_the_results": {"notes": ["Among the atoms of H, Vzz lies along 3 different directions.", "The remaining notes are on the crystal's structure and ground state.", "The magnetic order is undecided, since the lowest states are too close to rank with confidence.", "Beside the open 4f shell of trivalent Ce, the gap in r²SCAN usually opens at the 4f levels, and one of this size was typically a third of HSE06's in our tests."]}, "run_times": {"this_property": ["r²SCAN single point with electric field gradients (9 atoms, 8×8×8 k-mesh, spin-polarised): 40 s on 4 vCPUs (Intel Xeon)."]}}